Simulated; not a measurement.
{"formula": "Si2As2O7", "space_group": "P-1", "property": "orbital make-up of the electronic states", "method": {"name": "r²SCAN+rVV10, with Löwdin's projections of the states", "program": "our DFT code", "known_error": "In our tests on 61 crystals, our DFT code and VASP agreed within 0.05 eV on a centre and 1 point on a share nine times in ten, but another choice of orbitals often changes a share by 10 to 60% of itself, and typically moves a centre by 0.1 eV, or by 0.3 for an early metal's d and 0.7 for a metal's p."}, "notes": ["Our DFT code projects the states on free atoms' orbitals, made orthogonal by Löwdin's method, and our own script averages over energy, so counts and shares are approximate.", "A shell's centre is the mean energy of the middle 80% of its filled states, over all its element's atoms, and its marks are the means around their 10% and 90% points. Its count includes its share of the bonds, so a formally empty shell has one too.", "What a shell has below the lowest energy that is counted, as in the 2s bands of N, O and F, is left out, so its count can be short.", "Energies are from the valence-band top, and states are counted down to −12 eV, or −17 for As 4s. A shell may have gaps between its marks, so its centre is a mean and needn't be a level. Weight in a distant band can pull a mark far out, and the centre too.", "The shares of the highest filled and the lowest empty state are means over any states that are degenerate with them. Those within 0.3 eV can differ, since a flatter band nearby can outweigh that state.", "The rest of the states lies in shells that aren't named, such as most elements' outer s, or in no orbital, as between the atoms.", "The remaining notes are on the crystal's structure and ground state.", "The gap in r²SCAN+rVV10 is typically 20 to 30% too narrow, by our tests."], "caution": "The crystal's structure or ground state is in some doubt; see the notes after the results.", "values": {"filled_shells": {"Si 3p": {"electrons_per_atom": 0.9, "centre_eV": -4.86, "lower_mark_eV": -8.0, "upper_mark_eV": -2.0}, "As 4s": {"electrons_per_atom": 1.4, "centre_eV": -6.37, "lower_mark_eV": -10.6, "upper_mark_eV": -0.3}, "As 4p": {"electrons_per_atom": 1.7, "centre_eV": -3.72, "lower_mark_eV": -6.6, "upper_mark_eV": -0.4}, "O 2p": {"electrons_per_atom": 5.1, "centre_eV": -3.19, "lower_mark_eV": -7.5, "upper_mark_eV": -1.0}}, "shares_within_0.3_eV_of_the_valence_band_top_percent": {"O 2p": 58, "As 4s": 20, "As 4p": 19, "Si 3p": 1, "the rest": 3}, "shares_within_0.3_eV_of_the_conduction_band_bottom_percent": {"As 4p": 61, "O 2p": 12, "Si 3p": 3, "As 4s": 1, "the rest": 22}, "shares_of_the_highest_filled_state_percent": {"O 2p": 58, "As 4s": 20, "As 4p": 18, "Si 3p": 1, "the rest": 3}, "shares_of_the_lowest_empty_state_percent": {"As 4p": 62, "O 2p": 10, "Si 3p": 2, "As 4s": 1, "the rest": 25}}, "structure": {"cell": {"a": 7.09, "b": 7.021, "c": 12.782, "alpha": 90.12, "beta": 98.9, "gamma": 92.16}, "sites": [["Si", "2i", -0.018, 0.2951, 0.1278], ["Si", "2i", 0.2431, 0.8419, 0.6168], ["Si", "2i", 0.3637, 0.7145, 0.4023], ["Si", "2i", 0.4082, 0.8251, 0.1886], ["As", "2i", -0.0056, 0.7515, 0.1119], ["As", "2i", 0.1945, 0.2832, 0.3657], ["As", "2i", 0.2402, 0.3091, 0.6655], ["As", "2i", 0.4401, 0.7531, 0.8479], ["O", "2i", -0.0473, 0.2868, 0.3903], ["O", "2i", 0.089, 0.4881, 0.8819], ["O", "2i", 0.0706, 0.2217, 0.0257], ["O", "2i", 0.2064, 0.8352, 0.8567], ["O", "2i", 0.1998, 0.0611, 0.64], ["O", "2i", 0.1532, 0.2647, 0.2254], ["O", "2i", 0.2135, 0.5377, 0.371], ["O", "2i", 0.2421, 0.7011, 0.1127], ["O", "2i", 0.3213, 0.8281, 0.5048], ["O", "2i", 0.3401, 0.8632, 0.3033], ["O", "2i", 0.4073, 0.7534, 0.7053], ["O", "2i", 0.4, 0.2988, 0.7883], ["O", "2i", 0.4158, 0.3552, 0.5804], ["O", "2i", 0.5545, -0.0204, 0.8716]], "relaxed_in": "r²SCAN+rVV10", "starting_structure": "a calculated one from the Materials Project"}, "ground_state": {"method": "r²SCAN+rVV10", "program": "our DFT code", "energy_above_hull_meV_per_atom": 56, "magnetic_order": "none"}, "notes_on_the_results": {"notes": ["The remaining notes are on the crystal's structure and ground state.", "The crystal's relaxation moved far from the starting structure."]}, "run_times": {"this_property": ["Our DFT code, r²SCAN+rVV10 single point with density of states (44 atoms, 48 k-points, 320-point k-mesh for the density of states): 2.5 min on 16 vCPUs (AMD EPYC)."]}}